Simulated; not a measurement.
{"formula": "La12Co6Sb", "space_group": "Im-3", "property": "magnetic moments under pressure", "method": {"name": "r²SCAN, from cells of slightly less and more volume with the shape and atoms relaxed, at 0 K", "program": "dft", "known_error": "In our tests of r²SCAN on three strongly magnetic metals, the net moment's fall with pressure was within 12% of the measured one in two of them, but three times too small in YFe₂, and in 29 crystals whose d ln m/d ln V was 1 or more, another meta-GGA found no magnetic order in half, and typically differed by a factor of two in the rest."}, "notes": ["The values leave out spin–orbit coupling.", "The remaining notes are on the crystal's structure and ground state.", "r²SCAN puts the magnetic metals Cr, Fe and Co too low in energy beside many of their compounds, so one that has been made can seem unstable, most of all where that element is among its competing phases.", "r²SCAN can give a metal moments that are too large, or that the real one lacks, and can choose the wrong order."], "caution": "Some of these results are doubtful; see the notes after them.", "values": {"log_moment_slope_with_log_volume": 3.68, "hydrostatic_bulk_modulus_GPa": 38.3}, "structure": {"cell": {"a": 10.201}, "sites": [["La", "24g", 0, 0.1929, 0.3117], ["Co", "12e", 0.1114, 0, 0.5], ["Sb", "2a", 0, 0, 0]], "relaxed_in": "r²SCAN", "starting_structure": "a calculated one from the Alexandria database"}, "ground_state": {"method": "r²SCAN", "program": "dft", "energy_above_hull_meV_per_atom": 75, "magnetic_order": "ferrimagnetic"}, "notes_on_the_results": {"notes": ["With 2% less and more volume (steps of 0.02 in ln V), and the shape and atoms relaxed, in the same magnetic order, the pressure changes by +0.80 and −0.74 GPa, which is a bulk modulus of 38.3 GPa.", "The integral of the spin density's size, which is 0.44 μB per atom, changes by −7.30% when squeezed and by +7.42% when stretched, so d ln m/d ln V is 3.68. The net moment changes by −0.001 and −0.003 μB per formula unit.", "Its elastic constants didn't settle whether the structure is mechanically stable, and these results are for it with its symmetry kept.", "The remaining notes are on the crystal's structure and ground state.", "A non-collinear magnetic order, of which none was calculated, is likely to be lower."]}, "run_times": {"this_property": ["r²SCAN relaxation in a fixed cell, 6 runs (19 atoms, 6×6×6 k-mesh, spin-polarised): from 2.4 min (1 step) to 7.1 min (4 steps) on 16 vCPUs (Intel Xeon), summing to 26 min."]}}